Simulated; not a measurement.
{"formula": "BiGaIr2S6", "space_group": "P2_1/m", "property": "doping limits", "method": {"name": "r²SCAN supercells of the charged native defects, at one k-point, corrected for their size, and set against HSE06's band edges", "program": "VASP 6.6.1, with our DFT code for the band edges and the permittivity, and pydefect 0.10.1 for the correction", "known_error": "Where two crystals' limits differed by 0.75 eV or more, the one with the lower value had reached the higher measured carrier density in 26 of 26 p-type pairs, mostly against three oxides, and 36 of 47 n-type ones, and in wide gaps the limits can be too hopeful by 0.7 eV or more."}, "notes": ["A limit is the Fermi level at which the first of these native defects costs nothing, and says nothing of whether a dopant dissolves or is shallow."], "caution": "Some of these results are doubtful; see the notes after them.", "structure": {"cell": {"a": 10.56, "b": 3.683, "c": 11.565, "beta": 116.24}, "sites": [["Bi", "2e", 0.0995, 0.25, 0.372], ["Ga", "2e", 0.6623, 0.25, 0.9211], ["Ir", "2e", 0.2516, 0.25, 0.7526], ["Ir", "2e", 0.4572, 0.25, 0.3532], ["S", "2e", 0.0499, 0.25, 0.7963], ["S", "2e", 0.2537, 0.25, 0.1446], ["S", "2e", 0.4587, 0.25, 0.7228], ["S", "2e", 0.6322, 0.25, 0.5699], ["S", "2e", 0.6399, 0.25, 0.107], ["S", "2e", 0.8554, 0.25, 0.3917]], "relaxed_in": "r²SCAN", "starting_structure": "a calculated one from the Open Quantum Materials Database"}, "values": {"host_band_gap_eV": 1.65, "p_type_limit_above_valence_band_eV": -0.1, "n_type_limit_below_conduction_band_eV": 0.28, "growth_for_these_limits": "the best for each doping", "are_only_lower_bounds": true}, "ground_state": {"method": "r²SCAN", "program": "our DFT code", "energy_above_hull_meV_per_atom": 28, "magnetic_order": "none"}, "notes_on_the_results": {"notes": ["The limits are from vacancies of Bi, Ga, Ir and S; interstitial Bi, Ga, Ir and S; the antisites S on Ga, S on Ir, S on Bi, Ga on S, Ir on S, Bi on Ga, Bi on Ir, Ga on Ir, Ga on Bi and Bi on S. Of the sites of S, only three were calculated. Net charges are in brackets, with any spin. With its electrons paired, each is taken at its usual charges, or, if it has none, at growing charges of both signs, up to one that is too great for it, and beyond 4 only as far as its ions' full charges lead. Unpaired electrons are tried where one of those states has a level for them. A listed state needn't be the defect's stable one anywhere in the gap, and at a high charge may include carriers that the host traps beside it. The supercell has 60 atoms, and its images lie 10.6 Å apart. There, at one mean-value k-point, away from Γ, VASP relaxed 145 defect structures with PBEsol, and then, with r²SCAN, each defect's best at each charge that it held. A relaxation stops, often at its first step in the second functional, once it is predicted to gain under 4 meV more in the first or 8 meV in the second, and that gain is counted. One that runs out of steps may have up to 50 meV left. The size correction (after Kumagai and Oba) uses a static permittivity of 13 to 26 by axis.", "Aligned by the mean electrostatic potential, HSE06's valence-band top lies 0.45 eV below r²SCAN's, and its conduction-band bottom 0.24 eV above r²SCAN's, whose gap is 0.96 eV with the supercell's settings. These values leave out spin–orbit coupling, which narrows the ground state's gap by 0.07 eV. The chemical potentials are bounded by the crystal's competing phases, calculated in our DFT code with r²SCAN at 0 K. Any lower form of its own formula is ignored. These energies put the crystal 28 meV per atom above its competing phases of other formulas, which is within the functional's error, so it is taken as level with them, which narrows the chemical potentials' range or fixes them.", "p-type limit: −0.10 eV, counted from the valence-band top into the gap, and so inside the band. Only with the Fermi level there would interstitial Bi (3+) and Bi on Ga (2+) cost nothing. By HSE06's edges that is too near the edge to tell whether p-type doping is hindered. This is with chemical potentials, counted from the elements at 0 K, of −0.31 eV for Bi, −1.07 eV for Ga, −0.37 eV for Ir and −0.64 eV for S, in equilibrium with solid BiGa₂S₄ from the Materials Project, solid BiIr₄S₈ (structure by analogy) and solid Ga₂S₃ from the Materials Project.", "In that growth, with the Fermi level at the valence-band top, the formation energies, in the order in which the donors would pin it, are 0.30 eV for interstitial Bi (3+), 0.20 eV for Bi on Ga (2+), 0.73 eV for Bi on Ir (2+), 0.43 eV for Bi on Ga (+, spin 1/2), 1.69 eV for Ga on S (3+), 1.86 eV for interstitial Ga (3+), 0.99 eV for interstitial Ga (+), 2.03 eV for Ga on S (2+, spin 1/2), 2.16 eV for interstitial Ga (2+, spin 1/2), 1.10 eV for Bi on Ir (+, spin 1/2), 4.23 eV for Ir on S (3+), 3.39 eV for the S vacancy (2+), 1.94 eV for Ga on S (+), 2.02 eV for interstitial Ir (+), 2.48 eV for S on Ga (+), 2.65 eV for S on Bi (+), 2.77 eV for S on Ir (+), 2.78 eV for the S vacancy (+, spin 1/2) and 3.05 eV for Ir on S (+, spin 1). Where a defect costs more at a greater charge, by these energies it never takes that charge with the Fermi level in the gap. Interstitial Bi (3+) has 6 S at 2.78 to 3.04 Å and 1 Ga at 3.28 Å.", "n-type limit: 0.28 eV, counted from the conduction-band bottom into the gap. With the Fermi level there, the Bi vacancy (3−) costs nothing. By HSE06's edges that is too near the edge to tell whether n-type doping is hindered. This is with chemical potentials, counted from the elements at 0 K, of 0.00 eV for Bi, −1.08 eV for Ga, −0.30 eV for Ir and −0.71 eV for S, in equilibrium with elemental Bi, solid BiGa₂S₄ from the Materials Project, solid BiIr₄S₈ (structure by analogy) and solid Bi₂S₃ from the Materials Project.", "In that growth, with the Fermi level at the conduction-band bottom, the formation energies, in the order in which the acceptors would pin it, are −0.85 eV for the Bi vacancy (3−), −0.66 eV for the Ir vacancy (3−), −0.31 eV for the S vacancy (2−), −0.31 eV for the S vacancy (3−, spin 1/2), −0.29 eV for the Ga vacancy (3−), 0.15 eV for the Ga vacancy (2−, spin 1/2), 0.14 eV for Bi on S (−), 0.51 eV for the Bi vacancy (2−, spin 1/2), 0.31 eV for Ga on Bi (−, spin 1/2), 0.63 eV for Ga on Bi (2−), 1.84 eV for S on Ir (5−), 1.60 eV for S on Ir (4−, spin 1/2), 1.63 eV for S on Ir (3−), 0.59 eV for the S vacancy (−, spin 1/2), 2.03 eV for Ga on S (3−), 1.37 eV for interstitial S (2−), 1.54 eV for Ga on S (2−, spin 1/2), 2.18 eV for S on Ir (2−, spin 1/2), 1.35 eV for Ir on S (−), 1.79 eV for Ga on S (−) and 2.51 eV for S on Ir (−). Where a defect costs more at a greater charge, by these energies it never takes that charge with the Fermi level in the gap. Around the Bi vacancy (3−), its 7 nearest S (at first 2.64 to 3.19 Å away) move by up to 0.2 Å outwards and 0.2 Å inwards.", "Interstitial Ir (3+), interstitial Ir (2+), interstitial Bi (5+), interstitial Bi (4+), S on Ga (3+), S on Ga (2+), S on Ir (3+), S on Ir (2+), Ga on S (5+), Ga on S (4+), Ir on S (5+), Ir on S (2+) and Ir on S (4+) are left out, since each doesn't hold that charge here, and takes electrons from the valence band or from distant atoms. Ga on Ir (2−), Ga on Ir (−), Ir on S (3−) and Ir on S (2−) are left out, since each doesn't hold that charge here, and gives electrons to the conduction band or to distant atoms. Whether a defect holds a charge was tested only in PBEsol or r²SCAN, so a state that is left out might be held with the Fermi level between r²SCAN's band edge and HSE06's. The p-type limit lies beyond r²SCAN's own band edge, so such a state could pin the Fermi level sooner. Ir on Ga and Ir on Bi weren't calculated, being neutral at the ions' usual charges. But such an added ion may take another charge, so a limit may be too hopeful. A hole or an electron in a wide orbital that is made of a band's own states is taken to move with that band's edge from r²SCAN to HSE06. The formation energies above include that change, which is 0.89 eV for the S vacancy (2+), 0.89 eV for S on Bi (+), 0.89 eV for Ir on S (3+), 0.45 eV for the Bi vacancy (2−, spin 1/2), 0.48 eV for Ga on S (3−) and 0.48 eV for Ga on Bi (2−).", "The remaining notes are on the crystal's structure and ground state.", "Spin–orbit coupling narrows the gap in r²SCAN little, if at all. In our tests on such compounds of Pb, Bi or Po, that gap was typically 20 to 30% narrower than HSE06's, which may itself be too wide."]}, "run_times": {"this_property": ["Our DFT code, r²SCAN single point (20 atoms, 24 k-points): 22 s on 4 vCPUs (AMD EPYC).", "Our DFT code, r²SCAN single point (20 atoms, 100 k-points): 16 s on 16 vCPUs (AMD EPYC).", "Our DFT code, HSE06 single point with band energies (20 atoms, 48 k-points, bands at 4 k-points): 3.1 min on 32 vCPUs (AMD EPYC).", "Our DFT code, r²SCAN single point with band energies (20 atoms, 70 k-points, bands at 4 k-points): 10 s on 16 vCPUs (AMD EPYC).", "Our DFT code, r²SCAN DFPT Γ-point phonons, permittivity and Born charges with their ground state (20 atoms, 70 k-points, further k-points of its own for the field's response): 3.5 min on 16 vCPUs (AMD EPYC).", "pydefect, finite-size charge corrections, 186 runs: 2 to 4 s each on 4 vCPUs, summing to 7.8 min.", "Its runs, timed or not, include those on the perfect crystal, and any on an element, but not those behind its hull of competing phases."]}}